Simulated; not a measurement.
{"film": "amorphous In–Ga–Zn oxide (In:Ga:Zn = 1:2:1)", "defect": "one added H", "method": "Plane-wave PAW DFT in VASP 6.6.1, with the potentials In_d, Ga_d_GW, Zn, O and H, at 450 eV, in a periodic amorphous cell of about 72 metal atoms, made self-consistent at the one k-point (¼, ¼, ¼). Each run begins with a rough one in PBEsol, which in a charged cell gives a BRMIX warning, as it starts from neutral atoms. Every run is a single point at a structure that r²SCAN relaxed in our DFT code, in a cell that a learned potential had quenched. A defect's structure is a minimum from a search about one site. It needn't be the lowest there, nor its charge the stable one. The cell has one defect for about 100 O, and a uniform background cancels any charge. Its O are matched to the perfect film's by the least movement, which also names any vacant site, and a distance from the defect is from the nearest of that site and its H. The O K edge is the absorption of X-rays by one O's 1s electron, in the dipole approximation, as the mean of three polarisations. The cell is made self-consistent, without spin, with a whole 1s electron or half of one taken from that O and from the cell, in the meta-GGA r²SCAN or LAK. With that density held, the empty levels are found at four special k-points. A line's energy is its level, plus the cost in total energy of the whole hole in the same functional, plus one constant for each method, which puts crystalline ZnO's highest peak at 537.6 eV, the median of seven published spectra, which span 1.1 eV. Lines are Gaussians, 1 eV wide at half height, and there are no vibrations or excitations of a second electron. Everything is for 528 to 548 eV. The edge is where the cross-section first reaches 0.25 Mb, the mean energy is weighted by it, and a peak is a maximum that stands out by 3% of the highest. An initial-state shift is the depth of r²SCAN's 1s level with no hole, less the mean in the perfect cell. For that, the levels of the half of the atoms that lie furthest from the defect are aligned with the perfect cell's. The O is the hydroxyl's, or at a vacancy the one within 4 Å whose level the vacancy changes most, up or down. It's compared with the O at the same site of the perfect film. A film's spectrum would be the mean over all its O. The initial-state shifts aren't corrected for the charged defect's periodic images or background. In, Ga and Zn count as bonded to O within 2.65, 2.35 and 2.5 Å, and to H within 2.45, 2.2 and 2.25, and H to O within 1.3.", "film's_making": "The film is modelled by 8 cubic, periodic and stoichiometric cells of 171 atoms, with no surface and no hydrogen of their own. A learned potential cooled each from a melt, at 10 K/ps from 1,900 to 700 K, at no pressure. r²SCAN relaxed the cells to zero pressure, though a cube keeps a shear stress of about 1 GPa, and aged them: it put a vacancy (neutral, and +2) or a proton at each O, or a hydride beside each metal atom, relaxed, undid that and relaxed again, and kept any form that was over 0.04 eV lower with no O–O or metal–metal bond. A wider search can still find lower ones. A sputtered or ALD film isn't made so, and its structure may differ.", "known_errors": "At three sites in r²SCAN with a whole hole, a 3×3×3 mesh in place of the four k-points changed the cross-section by 1% on average, and moved the edge and peaks by at most 0.1 eV, though a faint peak can come or go. No larger cell was tried, and no second code has repeated a spectrum.", "lab_check": "Six measured peaks of crystalline β-Ga₂O₃, In₂O₃ and Mg(OH)₂ were compared with our nearest ones. On the scale that we had fixed beforehand, from the highest peaks of ZnO and MgO, r²SCAN's with a whole hole were 1.0 eV off on average, or 30% of the peaks' spacing, which misses our bar of 15%. That matched different peaks of MgO, so after seeing the spectra we set the scale here on ZnO alone. On it the miss is 0.5 eV (15%) with a whole hole in either functional, which is no fresh test. Half a hole does as well on the oxides, but gives no separate first peak in the hydroxide. The heights weren't checked, and we found no measured spectrum of a film like these or of a defect.", "series": "O K edges: added H atoms in amorphous In–Ga–Zn oxide (In:Ga:Zn = 1:2:1)", "cell": {"name": "cell 7, site 73", "atoms_with_no_defect": "In18 Ga36 Zn18 O99", "side_Å": 12.81, "film's_density_g/cm³": 5.66}, "charge": "+1", "hydrogen_is": "a hydroxyl", "atoms_within_4_Å_of_the_defect_or_described_below,_by_their_numbers_in_this_cell,_xyz_in_Å": "H 171: 0.00 0.00 0.00; O 158: -0.12 0.84 0.53; O 155: -0.33 -1.25 -1.02; Ga 53: -1.99 0.84 0.75; In 14: 0.86 2.34 -0.76; O 107: 2.00 0.42 -1.67; Ga 52: 0.17 -2.76 -0.01; Ga 32: 1.09 -1.10 -2.29; O 96: -2.68 0.31 -0.79; Ga 51: -1.90 -0.71 -2.10; O 82: 0.74 -2.47 1.72; O 73: 2.04 -2.22 -0.92; O 131: -0.75 2.28 -2.25; Ga 23: 3.32 -0.68 -0.53; O 118: -2.65 -0.16 2.17; Zn 57: -0.38 2.86 2.08; Ga 34: 1.93 -1.32 2.69; O 136: 0.24 -0.58 3.51; O 157: -0.61 -0.60 -3.47; O 135: -1.63 -3.11 0.96; In 13: -1.50 -1.90 2.74; O 129: -2.23 2.48 1.56; O 142: 3.26 -1.00 1.38; O 163: 2.50 2.72 0.51; O 78: -0.04 3.87 0.42", "O": "atom 158", "is": "a hydroxyl's O", "neighbours_(and_how_many_O_each_metal_has)": "Ga at 1.88 Å (4 O), In at 2.21 Å (6 O); H at 1.000 Å", "from_the_defect_Å": 1.0, "in_the_perfect_film": "Ga at 1.81 Å (4 O), Zn at 2.04 Å (5 O), In at 2.11 Å (6 O)", "moved_from_there_Å": 0.28, "initial-state_shift_in_r²SCAN_eV": 1.04, "of_which_the_change_from_the_perfect_film_eV": 1.47, "absorption_in_the_perfect_film": {"cross-section_in_Mb_at_every_0.5_eV_from_528_eV": {"r²SCAN, whole hole": "0.00 0.00 0.00 0.00 0.01 0.03 0.10 0.21 0.37 0.59 0.81 0.96 1.02 0.87 0.72 0.71 0.74 0.74 0.67 0.64 0.77 0.84 0.72 0.62 0.57 0.60 0.60 0.50 0.44 0.43 0.40 0.38 0.35 0.29 0.23 0.22 0.23 0.23 0.23 0.24 0.26", "r²SCAN, half a hole": "0.00 0.00 0.00 0.00 0.02 0.05 0.11 0.21 0.36 0.53 0.68 0.87 0.95 0.90 0.87 0.87 0.92 0.87 0.72 0.73 0.90 1.01 0.97 0.83 0.80 0.81 0.74 0.67 0.63 0.58 0.54 0.50 0.41 0.32 0.29 0.29 0.28 0.27 0.26 0.28 0.30", "LAK, whole hole": "0.00 0.00 0.00 0.00 0.01 0.04 0.10 0.21 0.36 0.58 0.79 0.95 1.01 0.84 0.71 0.72 0.74 0.72 0.64 0.62 0.74 0.81 0.69 0.58 0.55 0.60 0.62 0.50 0.43 0.42 0.39 0.37 0.34 0.28 0.22 0.21 0.22 0.22 0.23 0.24 0.25"}, "peaks_in_eV_(and_Mb)": {"r²SCAN, whole hole": "533.9 (1.03), 536.2 (0.75), 538.4 (0.84), 540.7 (0.61)", "r²SCAN, half a hole": "533.9 (0.95), 536.1 (0.92), 538.6 (1.02)", "LAK, whole hole": "533.9 (1.02), 536.1 (0.74), 538.4 (0.81), 540.8 (0.62)"}, "edge_eV": {"r²SCAN, whole hole": 531.64, "r²SCAN, half a hole": 531.66, "LAK, whole hole": 531.65}, "mean_energy_eV": {"r²SCAN, whole hole": 538.12, "r²SCAN, half a hole": 538.48, "LAK, whole hole": 538.09}}, "absorption_with_the_defect": {"cross-section_in_Mb_at_every_0.5_eV_from_528_eV": {"r²SCAN, whole hole": "0.00 0.00 0.00 0.00 0.00 0.00 0.00 0.00 0.00 0.02 0.08 0.19 0.37 0.63 0.83 0.88 0.85 0.80 0.93 1.20 1.20 1.05 1.00 1.26 1.39 1.07 0.75 0.61 0.55 0.51 0.44 0.39 0.40 0.39 0.34 0.31 0.29 0.23 0.19 0.18 0.18", "r²SCAN, half a hole": "0.00 0.00 0.00 0.00 0.00 0.00 0.00 0.00 0.01 0.04 0.10 0.19 0.33 0.49 0.63 0.73 0.74 0.70 0.76 0.97 1.10 0.95 0.81 0.96 1.25 1.41 1.34 1.16 1.09 0.99 0.81 0.70 0.63 0.53 0.47 0.44 0.36 0.28 0.24 0.23 0.22", "LAK, whole hole": "0.00 0.00 0.00 0.00 0.00 0.00 0.00 0.00 0.00 0.02 0.06 0.16 0.32 0.57 0.80 0.90 0.90 0.84 0.92 1.20 1.22 1.05 0.98 1.17 1.30 1.03 0.75 0.61 0.55 0.52 0.47 0.39 0.39 0.40 0.34 0.29 0.28 0.24 0.19 0.17 0.18"}, "peaks_in_eV_(and_Mb)": {"r²SCAN, whole hole": "535.5 (0.88), 537.7 (1.24), 539.9 (1.41)", "r²SCAN, half a hole": "535.7 (0.75), 538.0 (1.10), 540.6 (1.41)", "LAK, whole hole": "535.7 (0.91), 537.7 (1.26), 539.9 (1.31)"}, "edge_eV": {"r²SCAN, whole hole": 533.7, "r²SCAN, half a hole": 533.74, "LAK, whole hole": 533.81}, "mean_energy_eV": {"r²SCAN, whole hole": 539.35, "r²SCAN, half a hole": 540.13, "LAK, whole hole": 539.37}}, "change_from_the_perfect_film_eV": {"edge": {"r²SCAN, whole hole": 2.05, "r²SCAN, half a hole": 2.08, "LAK, whole hole": 2.16}, "mean energy": {"r²SCAN, whole hole": 1.23, "r²SCAN, half a hole": 1.65, "LAK, whole hole": 1.28}}, "run_times": ["r²SCAN ground state, with core levels and field gradients, in VASP, 2 runs (171 to 172 atoms): 662 to 1,061 s each on 16 vCPUs (AMD EPYC).", "r²SCAN single point with a core hole, and its absorption at that density, in VASP, 2 runs (171 to 172 atoms): 1,752 to 1,924 s each on 16 vCPUs (AMD EPYC, Intel Xeon).", "r²SCAN single point with half a core hole, and its absorption at that density, in VASP, 2 runs (171 to 172 atoms): 2,226 to 4,803 s each on 16 vCPUs (Intel Xeon).", "LAK single point with a core hole, and its absorption at that density, in VASP, 2 runs (171 to 172 atoms): 2,425 to 3,979 s each on 16 vCPUs (AMD EPYC, Intel Xeon).", "LAK ground state, with core levels and field gradients, in VASP, 2 runs (171 to 172 atoms): 570 to 853 s each on 16 vCPUs (AMD EPYC)."]}